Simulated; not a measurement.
{"formula": "Ti5Ga2Ge", "space_group": "I4/mcm", "property": "relaxed structure and formation energy", "method": {"name": "r²SCAN", "program": "dft", "known_error": "On alloys and other crystals with few anions or none in our tests, it missed measured formation enthalpies by 0.05 eV per atom and volumes by 1.5% on average. Its competing phases and elements may have used any of our builds. Put on one zero, their energies agreed within 0.13 meV per atom in nine of ten, but about one magnetic run in fifty ended in another state."}, "notes": ["A learned potential took the relaxation's first steps, and DFT finished it. No distortion of lower symmetry was looked for, except any that an order of spins or orbitals brings, so the crystal may be unstable against one.", "The hull is built from a list of measured and predicted phases of these elements, in the same method. Most of those were relaxed by a learned potential and then loosely by DFT, which in a few left the potential's cell as it was.", "In our tests the cohesive energies of 22 transition metals missed by 0.4 eV per atom on average, and a compound carries its elements' errors in proportion.", "The states at the Fermi level are averaged over about 0.1 eV.", "A label such as Ti1 counts that element's sites, in the structure's order.", "The formation energy is relative to ω-Ti (lower in r²SCAN than its usual form), α-Ga and diamond Ge.", "Our list of phases has no other structure of this formula, so none was compared.", "r²SCAN can give a metal moments that are too large, or that the real one lacks, and can choose the wrong order."], "values": {"formation_energy_eV_per_atom": -0.533, "energy_above_hull_meV_per_atom": 55, "cohesive_energy_eV_per_atom": 4.66, "band_gap_eV": 0.0, "states_at_fermi_level_per_eV_per_atom": 0.61, "unenhanced_sommerfeld_coefficient_mJ_per_K2_per_mol_of_atoms": 1.43, "density_g_per_cm3": 5.71, "volume_Å3_per_atom": 16.4, "magnetic_order": "ferromagnetic", "kind_of_order_is_decided_in_this_method": true, "net_moment_μB_per_formula_unit": 4.25, "dimensions_of_bonding": 3, "is_polar": false, "nearest_neighbours_Å": {"Ga–Ga": 2.52, "Ti–Ga": 2.62, "Ti–Ge": 2.75}, "neighbours": {"Ti1": "4 Ga at 2.63 Å, 2 Ge at 2.89 Å and 8 Ti at 3.08 Å", "Ti2": "3 Ga (1 at 2.62 and 2 at 2.69 Å), 6 Ti (1 at 2.74 and 5 at 3.08 to 3.16 Å) and 2 Ge at 2.75 Å", "Ga": "1 Ga at 2.52 Å and 8 Ti (2 at 2.62, 2 at 2.63 and 4 at 2.69 Å)", "Ge": "10 Ti (8 at 2.75 and 2 at 2.89 Å)"}, "shortest_distances_of_other_pairs_Å": {"Ga–Ge": 3.91}, "lowest_mixture_of_other_formulas": [{"formula": "Ti5Ga3", "space_group": "I4/mcm", "share_of_atoms": 0.667, "formation_energy_eV_per_atom": -0.507, "structure_is_from": "the Materials Project"}, {"formula": "Ti5Ge3", "space_group": "P6_3/mcm", "share_of_atoms": 0.333, "formation_energy_eV_per_atom": -0.75, "structure_is_from": "the Materials Project"}], "energy_above_that_mixture_meV_per_atom": 55}, "structure": {"cell": {"a": 6.742, "c": 11.545}, "sites": [["Ti", "4c", 0, 0, 0], ["Ti", "16l", 0.1655, 0.6655, 0.1539], ["Ga", "8h", 0.3678, 0.8678, 0], ["Ge", "4a", 0, 0, 0.25]], "relaxed_in": "r²SCAN", "before_relaxation": {"source": "a calculated one from the Alexandria database", "space_group": "I4/mcm", "cell": {"a": 6.787, "c": 11.361}, "sites": [["Ti", "4c", 0, 0, 0], ["Ti", "16l", 0.1588, 0.6588, 0.1571], ["Ga", "8h", 0.3625, 0.8625, 0], ["Ge", "4a", 0, 0, 0.25]]}}, "run_times": {"relaxation_and_ground_state": ["The learned potential PET-MAD, first guess at the structure, which DFT may not use (16 atoms): 10 s on 4 vCPUs (Intel Xeon).", "r²SCAN single point, 6 runs (16 atoms): from 21 s (147 k-points, light settings) to 74 s (147 k-points, spin-polarised, light settings) on 4 vCPUs (Intel Xeon), summing to 4.2 min.", "r²SCAN single point, 13 runs (spin-polarised): from 18 s (32 atoms, 64 k-points, light settings) to 97 s (16 atoms, 360 k-points) on 16 vCPUs (Intel Xeon), summing to 8.7 min.", "r²SCAN relaxation, 3 runs (16 atoms, 144 k-points, spin-polarised, 5 steps): 32 to 90 s each on 16 vCPUs (Intel Xeon), summing to 2.9 min.", "r²SCAN single point, 3 runs (16 atoms, 147 k-points, spin-polarised, light settings): 76 s to 3.0 min each on 16 vCPUs (Intel Xeon), summing to 5.8 min.", "r²SCAN single point with band energies (16 atoms, 432 k-points, bands at 90 k-points, spin-polarised): 34 s on 16 vCPUs (Intel Xeon).", "Together these used 5.0 vCPU-hours."]}}